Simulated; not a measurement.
{"material": "amorphous Ba₀.₈La₀.₂O₁.₁ on GaN", "family": "amorphous insulators on GaN and silicon carbide", "design": {"channel": "GaN", "host": "Ba", "guest": "La", "share": 0.2, "nitrogen": 0}, "what": "one periodic stack of amorphous Ba₀.₈La₀.₂O₁.₁ and GaN(0001), with two interfaces", "formula": "Ba32Ga120La8H18N120O53", "method": "Quenched from the melt with the learned potential PET-MAD, and partly relaxed in r²SCAN with the channel's inner planes held. The barriers use this stack's line-up, HSE06 edges for the channel, and dielectric-dependent PBE0 edges for the vibrating glass. The channel is two mirrored halves, whose backs are capped with hydrogen and face each other across a gap.", "check_against_measurements": {"summary": "Barriers for holes were compared with 18 photoemission values from three groups, mostly of simple oxides on GaN. A change of insulator within one group's values was 0.63 eV off, against 1.03 eV for predicting no change, but among the metal oxides alone it was hardly better than predicting no change. Barriers for electrons failed the same check (1.6 eV off, no better than no change), and oxynitrides, the interface's own dipole and the other properties are unchecked.", "properties": {"barrier for holes": {"bar": "missed, with an error in a change of 0.63 eV, where 0.5 was allowed and predicting no change gives 1.03", "least_change_taken_as_resolved": "0.65 eV"}}, "failed": {"barrier for electrons": "an error in a change of 1.63 eV, against a bar of 0.50 and 1.60 for predicting no change"}}, "known_limit": "Against 12 measured cases on GaN and SiC, ten of this method's conduction edges were within about 0.8 eV, as often high as low. MgO's was about 3 eV too low, and that of an oxide of Al and Ti 1.5 eV too high. So a change in the barrier for electrons between insulators was no better than predicting none.", "caveats": ["By our own rule, a cell is partly crystallised if its cations' strongest Bragg peak is over half a perfect crystal's. Glassy ones have 0.15 to 0.4 of it, and some lie between.", "The hybrid's gaps of these glasses can miss those of real films by about 2 eV either way. Silica's is 9.9 eV against a measured 8.9 (Afanas'ev and Stesmans, 2000), and MgO's barriers on GaN are 2.3 eV for holes and 0.1 for electrons, against a measured 1.2 and 2.8 (Supardan and colleagues, 2019)."], "quench_ps": 13.8, "partly_crystallised": false, "strongest_bragg_peak_of_the_cations": 0.339, "barriers_ev": {"electrons": 1.174, "holes": -0.124}, "r2scan_gap_at_one_k_point_ev": 1.62, "largest_force_left_ev_angstrom": 0.445, "structure_from_learned_potential": {"lattice_angstrom": [[9.567, 5.524, 0.0], [-9.567, 5.524, 0.0], [0.0, 0.0, 50.617]], "sites_fractional": [["Ga", 0.0057, 0.5071, 0.5568], ["Ga", 0.1651, 0.8359, 0.5575], ["Ga", 0.9795, 0.986, 0.5525], ["Ga", 0.1631, 0.3247, 0.557], ["Ga", 0.3347, 0.6693, 0.5573], ["Ga", 0.334, 0.1646, 0.5568], ["Ga", 0.5068, 0.5103, 0.556], ["Ga", 0.689, 0.8418, 0.5534], ["Ga", 0.5149, 0.9974, 0.5565], ["Ga", 0.6626, 0.3347, 0.5574], ["Ga", 0.8348, 0.6681, 0.5425], ["Ga", 0.8332, 0.1739, 0.5426], ["N", 0.1691, 0.6716, 0.5429], ["N", 0.3413, 0.9982, 0.5444], ["N", 0.1593, 0.1553, 0.5433], ["N", 0.3305, 0.4971, 0.5441], ["N", 0.5099, 0.8293, 0.5429], ["N", 0.4987, 0.3368, 0.5432], ["N", 0.6687, 0.6701, 0.5391], ["N", 0.834, 0.0093, 0.5373], ["N", 0.6646, 0.173, 0.5408], ["N", 0.8334, 0.4982, 0.542], ["N", 0.0027, 0.8354, 0.5394], ["N", 0.0046, 0.3403, 0.5417], ["Ga", 0.1678, 0.6683, 0.5042], ["Ga", 0.3343, 0.9997, 0.5047], ["Ga", 0.1668, 0.166, 0.504], ["Ga", 0.3331, 0.5002, 0.5046], ["Ga", 0.5004, 0.8324, 0.504], ["Ga", 0.4994, 0.3339, 0.5042], ["Ga", 0.663, 0.6664, 0.501], ["Ga", 0.8332, 0.9984, 0.4999], ["Ga", 0.6616, 0.1667, 0.5019], ["Ga", 0.8332, 0.4951, 0.5025], ["Ga", 0.0045, 0.8368, 0.5012], ["Ga", 0.0055, 0.3384, 0.5023], ["N", 0.0, 0.5, 0.4904], ["N", 0.1667, 0.8333, 0.4904], ["N", 0.0, 0.0, 0.4904], ["N", 0.1667, 0.3333, 0.4904], ["N", 0.3333, 0.6667, 0.4904], ["N", 0.3333, 0.1667, 0.4904], ["N", 0.5, 0.5, 0.4904], ["N", 0.6667, 0.8333, 0.4904], ["N", 0.5, 0.0, 0.4904], ["N", 0.6667, 0.3333, 0.4904], ["N", 0.8333, 0.6667, 0.4904], ["N", 0.8333, 0.1667, 0.4904], ["Ga", 0.0, 0.5, 0.4517], ["Ga", 0.1667, 0.8333, 0.4517], ["Ga", 0.0, 0.0, 0.4517], ["Ga", 0.1667, 0.3333, 0.4517], ["Ga", 0.3333, 0.6667, 0.4517], ["Ga", 0.3333, 0.1667, 0.4517], ["Ga", 0.5, 0.5, 0.4517], ["Ga", 0.6667, 0.8333, 0.4517], ["Ga", 0.5, 0.0, 0.4517], ["Ga", 0.6667, 0.3333, 0.4517], ["Ga", 0.8333, 0.6667, 0.4517], ["Ga", 0.8333, 0.1667, 0.4517], ["N", 0.1667, 0.6667, 0.439], ["N", 0.3333, 1.0, 0.439], ["N", 0.1667, 0.1667, 0.439], ["N", 0.3333, 0.5, 0.439], ["N", 0.5, 0.8333, 0.439], ["N", 0.5, 0.3333, 0.439], ["N", 0.6667, 0.6667, 0.439], ["N", 0.8333, 1.0, 0.439], ["N", 0.6667, 0.1667, 0.439], ["N", 0.8333, 0.5, 0.439], ["N", 0.0, 0.8333, 0.439], ["N", 1.0, 0.3333, 0.439], ["Ga", 0.1667, 0.6667, 0.4004], ["Ga", 0.3333, 1.0, 0.4004], ["Ga", 0.1667, 0.1667, 0.4004], ["Ga", 0.3333, 0.5, 0.4004], ["Ga", 0.5, 0.8333, 0.4004], ["Ga", 0.5, 0.3333, 0.4004], ["Ga", 0.6667, 0.6667, 0.4004], ["Ga", 0.8333, 1.0, 0.4004], ["Ga", 0.6667, 0.1667, 0.4004], ["Ga", 0.8333, 0.5, 0.4004], ["Ga", 0.0, 0.8333, 0.4004], ["Ga", 1.0, 0.3333, 0.4004], ["N", 0.0, 0.5, 0.3877], ["N", 0.1667, 0.8333, 0.3877], ["N", 0.0, 0.0, 0.3877], ["N", 0.1667, 0.3333, 0.3877], ["N", 0.3333, 0.6667, 0.3877], ["N", 0.3333, 0.1667, 0.3877], ["N", 0.5, 0.5, 0.3877], ["N", 0.6667, 0.8333, 0.3877], ["N", 0.5, 0.0, 0.3877], ["N", 0.6667, 0.3333, 0.3877], ["N", 0.8333, 0.6667, 0.3877], ["N", 0.8333, 0.1667, 0.3877], ["Ga", 0.0, 0.5, 0.3491], ["Ga", 0.1667, 0.8333, 0.3491], ["Ga", 0.0, 0.0, 0.3491], ["Ga", 0.1667, 0.3333, 0.3491], ["Ga", 0.3333, 0.6667, 0.3491], ["Ga", 0.3333, 0.1667, 0.3491], ["Ga", 0.5, 0.5, 0.3491], ["Ga", 0.6667, 0.8333, 0.3491], ["Ga", 0.5, 0.0, 0.3491], ["Ga", 0.6667, 0.3333, 0.3491], ["Ga", 0.8333, 0.6667, 0.3491], ["Ga", 0.8333, 0.1667, 0.3491], ["N", 0.1667, 0.6667, 0.3364], ["N", 0.3333, 1.0, 0.3364], ["N", 0.1667, 0.1667, 0.3364], ["N", 0.3333, 0.5, 0.3364], ["N", 0.5, 0.8333, 0.3364], ["N", 0.5, 0.3333, 0.3364], ["N", 0.6667, 0.6667, 0.3364], ["N", 0.8333, 1.0, 0.3364], ["N", 0.6667, 0.1667, 0.3364], ["N", 0.8333, 0.5, 0.3364], ["N", 0.0, 0.8333, 0.3364], ["N", 1.0, 0.3333, 0.3364], ["H", 0.3333, 1.0, 0.3163], ["H", 0.1667, 0.1667, 0.3163], ["H", 0.3333, 0.5, 0.3163], ["H", 0.5, 0.8333, 0.3163], ["H", 0.6667, 0.6667, 0.3163], ["H", 0.6667, 0.1667, 0.3163], ["H", 0.8333, 0.5, 0.3163], ["H", 0.0, 0.8333, 0.3163], ["H", 1.0, 0.3333, 0.3163], ["Ga", 0.9954, 0.4981, 0.0115], ["Ga", 0.1645, 0.8324, 0.0078], ["Ga", 0.9994, 0.9971, 0.0001], ["Ga", 0.1713, 0.3458, 0.9992], ["Ga", 0.3266, 0.6702, 0.9971], ["Ga", 0.3307, 0.1675, 0.9962], ["Ga", 0.503, 0.503, 0.9971], ["Ga", 0.667, 0.8313, 0.0068], ["Ga", 0.5075, 0.0013, 0.9984], ["Ga", 0.668, 0.3287, 0.9963], ["Ga", 0.8422, 0.6643, 0.9989], ["Ga", 0.8384, 0.1676, 0.9984], ["N", 0.1649, 0.6659, 0.015], ["N", 0.3353, 0.0004, 0.0113], ["N", 0.1664, 0.1714, 0.0112], ["N", 0.3397, 0.5103, 0.0118], ["N", 0.4979, 0.8305, 0.0123], ["N", 0.5002, 0.3321, 0.0101], ["N", 0.6738, 0.6661, 0.0118], ["N", 0.8339, 0.9997, 0.0131], ["N", 0.6708, 0.1664, 0.012], ["N", 0.8258, 0.494, 0.0142], ["N", 0.9994, 0.833, 0.0146], ["N", 0.0012, 0.3333, 0.0141], ["Ga", 0.1695, 0.6677, 0.0538], ["Ga", 0.3365, 0.0037, 0.0513], ["Ga", 0.1679, 0.1678, 0.0502], ["Ga", 0.3349, 0.5016, 0.0503], ["Ga", 0.498, 0.8331, 0.0515], ["Ga", 0.5001, 0.3331, 0.0495], ["Ga", 0.6668, 0.6642, 0.0514], ["Ga", 0.8348, 0.0017, 0.0519], ["Ga", 0.668, 0.1677, 0.0504], ["Ga", 0.8281, 0.4986, 0.0526], ["Ga", 0.9979, 0.8333, 0.0527], ["Ga", 0.0003, 0.3294, 0.0526], ["N", 0.0, 0.5, 0.064], ["N", 0.1667, 0.8333, 0.064], ["N", 0.0, 0.0, 0.064], ["N", 0.1667, 0.3333, 0.064], ["N", 0.3333, 0.6667, 0.064], ["N", 0.3333, 0.1667, 0.064], ["N", 0.5, 0.5, 0.064], ["N", 0.6667, 0.8333, 0.064], ["N", 0.5, 0.0, 0.064], ["N", 0.6667, 0.3333, 0.064], ["N", 0.8333, 0.6667, 0.064], ["N", 0.8333, 0.1667, 0.064], ["Ga", 0.0, 0.5, 0.1026], ["Ga", 0.1667, 0.8333, 0.1026], ["Ga", 0.0, 0.0, 0.1026], ["Ga", 0.1667, 0.3333, 0.1026], ["Ga", 0.3333, 0.6667, 0.1026], ["Ga", 0.3333, 0.1667, 0.1026], ["Ga", 0.5, 0.5, 0.1026], ["Ga", 0.6667, 0.8333, 0.1026], ["Ga", 0.5, 0.0, 0.1026], ["Ga", 0.6667, 0.3333, 0.1026], ["Ga", 0.8333, 0.6667, 0.1026], ["Ga", 0.8333, 0.1667, 0.1026], ["N", 0.1667, 0.6667, 0.1153], ["N", 0.3333, 1.0, 0.1153], ["N", 0.1667, 0.1667, 0.1153], ["N", 0.3333, 0.5, 0.1153], ["N", 0.5, 0.8333, 0.1153], ["N", 0.5, 0.3333, 0.1153], ["N", 0.6667, 0.6667, 0.1153], ["N", 0.8333, 1.0, 0.1153], ["N", 0.6667, 0.1667, 0.1153], ["N", 0.8333, 0.5, 0.1153], ["N", 0.0, 0.8333, 0.1153], ["N", 1.0, 0.3333, 0.1153], ["Ga", 0.1667, 0.6667, 0.1539], ["Ga", 0.3333, 1.0, 0.1539], ["Ga", 0.1667, 0.1667, 0.1539], ["Ga", 0.3333, 0.5, 0.1539], ["Ga", 0.5, 0.8333, 0.1539], ["Ga", 0.5, 0.3333, 0.1539], ["Ga", 0.6667, 0.6667, 0.1539], ["Ga", 0.8333, 1.0, 0.1539], ["Ga", 0.6667, 0.1667, 0.1539], ["Ga", 0.8333, 0.5, 0.1539], ["Ga", 0.0, 0.8333, 0.1539], ["Ga", 1.0, 0.3333, 0.1539], ["N", 0.0, 0.5, 0.1666], ["N", 0.1667, 0.8333, 0.1666], ["N", 0.0, 0.0, 0.1666], ["N", 0.1667, 0.3333, 0.1666], ["N", 0.3333, 0.6667, 0.1666], ["N", 0.3333, 0.1667, 0.1666], ["N", 0.5, 0.5, 0.1666], ["N", 0.6667, 0.8333, 0.1666], ["N", 0.5, 0.0, 0.1666], ["N", 0.6667, 0.3333, 0.1666], ["N", 0.8333, 0.6667, 0.1666], ["N", 0.8333, 0.1667, 0.1666], ["Ga", 0.0, 0.5, 0.2052], ["Ga", 0.1667, 0.8333, 0.2052], ["Ga", 0.0, 0.0, 0.2052], ["Ga", 0.1667, 0.3333, 0.2052], ["Ga", 0.3333, 0.6667, 0.2052], ["Ga", 0.3333, 0.1667, 0.2052], ["Ga", 0.5, 0.5, 0.2052], ["Ga", 0.6667, 0.8333, 0.2052], ["Ga", 0.5, 0.0, 0.2052], ["Ga", 0.6667, 0.3333, 0.2052], ["Ga", 0.8333, 0.6667, 0.2052], ["Ga", 0.8333, 0.1667, 0.2052], ["N", 0.1667, 0.6667, 0.2179], ["N", 0.3333, 1.0, 0.2179], ["N", 0.1667, 0.1667, 0.2179], ["N", 0.3333, 0.5, 0.2179], ["N", 0.5, 0.8333, 0.2179], ["N", 0.5, 0.3333, 0.2179], ["N", 0.6667, 0.6667, 0.2179], ["N", 0.8333, 1.0, 0.2179], ["N", 0.6667, 0.1667, 0.2179], ["N", 0.8333, 0.5, 0.2179], ["N", 0.0, 0.8333, 0.2179], ["N", 1.0, 0.3333, 0.2179], ["H", 0.3333, 1.0, 0.238], ["H", 0.1667, 0.1667, 0.238], ["H", 0.3333, 0.5, 0.238], ["H", 0.5, 0.8333, 0.238], ["H", 0.6667, 0.6667, 0.238], ["H", 0.6667, 0.1667, 0.238], ["H", 0.8333, 0.5, 0.238], ["H", 0.0, 0.8333, 0.238], ["H", 1.0, 0.3333, 0.238], ["La", 0.3273, 0.8827, 0.7565], ["O", 0.5933, 0.0092, 0.5895], ["O", 0.8472, 0.6228, 0.7139], ["O", 0.9098, 0.2857, 0.7792], ["O", 0.7524, 0.6334, 0.8994], ["O", 0.3417, 0.4477, 0.7191], ["Ba", 0.0895, 0.0481, 0.6125], ["Ba", 0.1106, 0.3303, 0.69], ["O", 0.3308, 0.167, 0.5927], ["Ba", 0.8533, 0.2316, 0.6037], ["O", 0.2349, 0.0287, 0.7758], ["Ba", 0.0519, 0.1329, 0.8033], ["La", 0.867, 0.3196, 0.8215], ["Ba", 0.7867, 0.8279, 0.8639], ["Ba", 0.8305, 0.4168, 0.6685], ["Ba", 0.9915, 0.8694, 0.7524], ["O", 0.0793, 0.5104, 0.8379], ["O", 0.9285, 0.3647, 0.9064], ["La", 0.2995, 0.9274, 0.9423], ["Ba", 0.3605, 0.5651, 0.9333], ["O", 0.4283, 0.5708, 0.6507], ["Ba", 0.8385, 0.6161, 0.6035], ["O", 0.1957, 0.018, 0.653], ["Ba", 0.5692, 0.4981, 0.6942], ["O", 0.2655, 0.3248, 0.9121], ["O", 0.4362, 0.9039, 0.6573], ["Ba", 0.1767, 0.7874, 0.637], ["O", 0.8356, 0.8905, 0.581], ["Ba", 0.0639, 0.2665, 0.876], ["O", 0.5692, 0.3085, 0.6584], ["Ba", 0.3968, 0.1895, 0.8149], ["O", 0.948, 0.3936, 0.7169], ["O", 0.6348, 0.2166, 0.8279], ["Ba", 0.519, 0.349, 0.9293], ["O", 0.31, 0.144, 0.9602], ["Ba", 0.7047, 0.1361, 0.9308], ["O", 0.3579, 0.7244, 0.7874], ["Ba", 0.1321, 0.758, 0.8158], ["Ba", 0.6358, 0.9555, 0.8029], ["O", 0.168, 0.6005, 0.6724], ["Ba", 0.5511, 0.728, 0.7483], ["O", 0.3373, 0.6901, 0.593], ["La", 0.0932, 0.1727, 0.9416], ["Ba", 0.9471, 0.5874, 0.8803], ["O", 0.3256, 0.9625, 0.8398], ["O", 0.9821, 0.7892, 0.8489], ["Ba", 0.1827, 0.0021, 0.8758], ["Ba", 0.5341, 0.01, 0.8628], ["O", 0.2012, 0.1921, 0.8432], ["La", 0.301, 0.2524, 0.7454], ["O", 0.6716, 0.3369, 0.5935], ["O", 0.8843, 0.1771, 0.964], ["Ba", 0.4862, 0.1042, 0.6209], ["O", 0.9067, 0.6724, 0.6503], ["O", 0.0886, 0.785, 0.9164], ["Ba", 0.4551, 0.3863, 0.6228], ["O", 0.1195, 0.2852, 0.592], ["Ba", 0.9824, 0.4785, 0.9492], ["O", 0.5611, 0.9808, 0.7543], ["O", 0.1742, 0.3873, 0.9643], ["O", 0.0682, 0.673, 0.7609], ["O", 0.5195, 0.5287, 0.9617], ["O", 0.2831, 0.3596, 0.7838], ["O", 0.5115, 0.9937, 0.9631], ["O", 0.6978, 0.3302, 0.961], ["O", 0.9575, 0.0134, 0.9056], ["O", 0.3189, 0.7198, 0.7253], ["La", 0.084, 0.6558, 0.7112], ["O", 0.5508, 0.7914, 0.8439], ["Ba", 0.1636, 0.4877, 0.7604], ["O", 0.5655, 0.5751, 0.5897], ["Ba", 0.5653, 0.7855, 0.6148], ["Ba", 0.7764, 0.4171, 0.7471], ["O", 0.94, 0.2831, 0.648], ["O", 0.7966, 0.9109, 0.773], ["O", 0.2803, 0.7021, 0.9639], ["Ba", 0.3418, 0.5734, 0.8263], ["Ba", 0.3832, 0.0783, 0.6879], ["O", 0.9898, 0.498, 0.5927], ["La", 0.8867, 0.7865, 0.9317], ["O", 0.8688, 0.1279, 0.8372], ["Ba", 0.8235, 0.1079, 0.7398], ["O", 0.108, 0.8394, 0.591], ["O", 0.0688, 0.1357, 0.7282], ["O", 0.4335, 0.0466, 0.9081], ["O", 0.1748, 0.8937, 0.7158], ["Ba", 0.1836, 0.489, 0.6236], ["O", 0.9017, 0.6561, 0.9663], ["Ba", 0.9145, 0.8408, 0.6839], ["La", 0.4217, 0.7235, 0.683], ["O", 0.648, 0.7793, 0.7014], ["O", 0.5208, 0.302, 0.7292], ["O", 0.99, 0.963, 0.9653]]}, "structure_after_r2scan": {"lattice_angstrom": [[9.567, 5.524, 0.0], [-9.567, 5.524, 0.0], [0.0, 0.0, 50.617]], "sites_fractional": [["Ga", 0.0044, 0.5048, 0.557], ["Ga", 0.1646, 0.8343, 0.5576], ["Ga", 0.9786, 0.9853, 0.553], ["Ga", 0.1605, 0.3219, 0.557], ["Ga", 0.3324, 0.6663, 0.5574], ["Ga", 0.333, 0.1641, 0.5563], ["Ga", 0.5045, 0.5079, 0.5563], ["Ga", 0.6868, 0.841, 0.5542], ["Ga", 0.513, 0.995, 0.5564], ["Ga", 0.6607, 0.3326, 0.5574], ["Ga", 0.8336, 0.6678, 0.5437], ["Ga", 0.832, 0.1725, 0.5438], ["N", 0.1677, 0.6699, 0.5428], ["N", 0.3402, 0.9969, 0.5441], ["N", 0.158, 0.154, 0.5429], ["N", 0.3287, 0.4945, 0.5439], ["N", 0.5075, 0.8268, 0.5427], ["N", 0.4981, 0.3361, 0.5428], ["N", 0.6674, 0.6694, 0.5394], ["N", 0.8322, 0.0077, 0.5376], ["N", 0.6635, 0.1711, 0.5408], ["N", 0.8325, 0.4975, 0.542], ["N", 0.002, 0.8347, 0.5396], ["N", 0.0031, 0.3389, 0.5414], ["Ga", 0.1676, 0.6681, 0.5045], ["Ga", 0.3343, 0.9994, 0.5049], ["Ga", 0.1663, 0.1656, 0.5042], ["Ga", 0.3327, 0.4997, 0.5048], ["Ga", 0.5002, 0.8318, 0.5042], ["Ga", 0.4994, 0.334, 0.5043], ["Ga", 0.6632, 0.6664, 0.5016], ["Ga", 0.8331, 0.9987, 0.5004], ["Ga", 0.6619, 0.1667, 0.5023], ["Ga", 0.8332, 0.4955, 0.503], ["Ga", 0.004, 0.8363, 0.5017], ["Ga", 0.0048, 0.3379, 0.5026], ["N", 0.0, 0.5, 0.4904], ["N", 0.1667, 0.8333, 0.4904], ["N", 0.0, 0.0, 0.4904], ["N", 0.1667, 0.3333, 0.4904], ["N", 0.3333, 0.6667, 0.4904], ["N", 0.3333, 0.1667, 0.4904], ["N", 0.5, 0.5, 0.4904], ["N", 0.6667, 0.8333, 0.4904], ["N", 0.5, 0.0, 0.4904], ["N", 0.6667, 0.3333, 0.4904], ["N", 0.8333, 0.6667, 0.4904], ["N", 0.8333, 0.1667, 0.4904], ["Ga", 0.0, 0.5, 0.4517], ["Ga", 0.1667, 0.8333, 0.4517], ["Ga", 0.0, 0.0, 0.4517], ["Ga", 0.1667, 0.3333, 0.4517], ["Ga", 0.3333, 0.6667, 0.4517], ["Ga", 0.3333, 0.1667, 0.4517], ["Ga", 0.5, 0.5, 0.4517], ["Ga", 0.6667, 0.8333, 0.4517], ["Ga", 0.5, 0.0, 0.4517], ["Ga", 0.6667, 0.3333, 0.4517], ["Ga", 0.8333, 0.6667, 0.4517], ["Ga", 0.8333, 0.1667, 0.4517], ["N", 0.1667, 0.6667, 0.439], ["N", 0.3333, 1.0, 0.439], ["N", 0.1667, 0.1667, 0.439], ["N", 0.3333, 0.5, 0.439], ["N", 0.5, 0.8333, 0.439], ["N", 0.5, 0.3333, 0.439], ["N", 0.6667, 0.6667, 0.439], ["N", 0.8333, 1.0, 0.439], ["N", 0.6667, 0.1667, 0.439], ["N", 0.8333, 0.5, 0.439], ["N", 0.0, 0.8333, 0.439], ["N", 1.0, 0.3333, 0.439], ["Ga", 0.1667, 0.6667, 0.4004], ["Ga", 0.3333, 1.0, 0.4004], ["Ga", 0.1667, 0.1667, 0.4004], ["Ga", 0.3333, 0.5, 0.4004], ["Ga", 0.5, 0.8333, 0.4004], ["Ga", 0.5, 0.3333, 0.4004], ["Ga", 0.6667, 0.6667, 0.4004], ["Ga", 0.8333, 1.0, 0.4004], ["Ga", 0.6667, 0.1667, 0.4004], ["Ga", 0.8333, 0.5, 0.4004], ["Ga", 0.0, 0.8333, 0.4004], ["Ga", 1.0, 0.3333, 0.4004], ["N", 0.0, 0.5, 0.3877], ["N", 0.1667, 0.8333, 0.3877], ["N", 0.0, 0.0, 0.3877], ["N", 0.1667, 0.3333, 0.3877], ["N", 0.3333, 0.6667, 0.3877], ["N", 0.3333, 0.1667, 0.3877], ["N", 0.5, 0.5, 0.3877], ["N", 0.6667, 0.8333, 0.3877], ["N", 0.5, 0.0, 0.3877], ["N", 0.6667, 0.3333, 0.3877], ["N", 0.8333, 0.6667, 0.3877], ["N", 0.8333, 0.1667, 0.3877], ["Ga", 0.0, 0.5, 0.3491], ["Ga", 0.1667, 0.8333, 0.3491], ["Ga", 0.0, 0.0, 0.3491], ["Ga", 0.1667, 0.3333, 0.3491], ["Ga", 0.3333, 0.6667, 0.3491], ["Ga", 0.3333, 0.1667, 0.3491], ["Ga", 0.5, 0.5, 0.3491], ["Ga", 0.6667, 0.8333, 0.3491], ["Ga", 0.5, 0.0, 0.3491], ["Ga", 0.6667, 0.3333, 0.3491], ["Ga", 0.8333, 0.6667, 0.3491], ["Ga", 0.8333, 0.1667, 0.3491], ["N", 0.1667, 0.6667, 0.3364], ["N", 0.3333, 1.0, 0.3364], ["N", 0.1667, 0.1667, 0.3364], ["N", 0.3333, 0.5, 0.3364], ["N", 0.5, 0.8333, 0.3364], ["N", 0.5, 0.3333, 0.3364], ["N", 0.6667, 0.6667, 0.3364], ["N", 0.8333, 1.0, 0.3364], ["N", 0.6667, 0.1667, 0.3364], ["N", 0.8333, 0.5, 0.3364], ["N", 0.0, 0.8333, 0.3364], ["N", 1.0, 0.3333, 0.3364], ["H", 0.3333, 1.0, 0.3163], ["H", 0.1667, 0.1667, 0.3163], ["H", 0.3333, 0.5, 0.3163], ["H", 0.5, 0.8333, 0.3163], ["H", 0.6667, 0.6667, 0.3163], ["H", 0.6667, 0.1667, 0.3163], ["H", 0.8333, 0.5, 0.3163], ["H", 0.0, 0.8333, 0.3163], ["H", 1.0, 0.3333, 0.3163], ["Ga", 0.9966, 0.5006, 0.0102], ["Ga", 0.1465, 0.8191, 0.0017], ["Ga", 0.9953, 0.9977, 0.0007], ["Ga", 0.1721, 0.3454, 0.9993], ["Ga", 0.3287, 0.6701, 0.9973], ["Ga", 0.3269, 0.1608, 0.9963], ["Ga", 0.5035, 0.5013, 0.9969], ["Ga", 0.6682, 0.8325, 0.0061], ["Ga", 0.5044, 0.9994, 0.9985], ["Ga", 0.6678, 0.3298, 0.9963], ["Ga", 0.853, 0.6725, 0.0005], ["Ga", 0.8368, 0.1682, 0.9981], ["N", 0.1663, 0.6665, 0.0147], ["N", 0.3258, 0.9898, 0.0101], ["N", 0.1653, 0.1709, 0.0111], ["N", 0.3411, 0.5098, 0.012], ["N", 0.4991, 0.8303, 0.0125], ["N", 0.4977, 0.3287, 0.0101], ["N", 0.6766, 0.6671, 0.0112], ["N", 0.8315, 0.002, 0.0136], ["N", 0.6689, 0.1667, 0.012], ["N", 0.8261, 0.4957, 0.014], ["N", 0.0003, 0.8408, 0.0163], ["N", 0.0015, 0.3348, 0.0138], ["Ga", 0.1695, 0.6691, 0.0528], ["Ga", 0.3329, 0.9999, 0.0499], ["Ga", 0.1674, 0.1675, 0.05], ["Ga", 0.3349, 0.5018, 0.0502], ["Ga", 0.4981, 0.8331, 0.0513], ["Ga", 0.4995, 0.3322, 0.0493], ["Ga", 0.6674, 0.6646, 0.051], ["Ga", 0.8345, 0.0019, 0.0519], ["Ga", 0.6675, 0.1675, 0.0502], ["Ga", 0.8285, 0.4985, 0.0523], ["Ga", 0.0003, 0.8346, 0.0531], ["Ga", 0.0004, 0.3304, 0.0521], ["N", 0.0, 0.5, 0.064], ["N", 0.1667, 0.8333, 0.064], ["N", 0.0, 0.0, 0.064], ["N", 0.1667, 0.3333, 0.064], ["N", 0.3333, 0.6667, 0.064], ["N", 0.3333, 0.1667, 0.064], ["N", 0.5, 0.5, 0.064], ["N", 0.6667, 0.8333, 0.064], ["N", 0.5, 0.0, 0.064], ["N", 0.6667, 0.3333, 0.064], ["N", 0.8333, 0.6667, 0.064], ["N", 0.8333, 0.1667, 0.064], ["Ga", 0.0, 0.5, 0.1026], ["Ga", 0.1667, 0.8333, 0.1026], ["Ga", 0.0, 0.0, 0.1026], ["Ga", 0.1667, 0.3333, 0.1026], ["Ga", 0.3333, 0.6667, 0.1026], ["Ga", 0.3333, 0.1667, 0.1026], ["Ga", 0.5, 0.5, 0.1026], ["Ga", 0.6667, 0.8333, 0.1026], ["Ga", 0.5, 0.0, 0.1026], ["Ga", 0.6667, 0.3333, 0.1026], ["Ga", 0.8333, 0.6667, 0.1026], ["Ga", 0.8333, 0.1667, 0.1026], ["N", 0.1667, 0.6667, 0.1153], ["N", 0.3333, 1.0, 0.1153], ["N", 0.1667, 0.1667, 0.1153], ["N", 0.3333, 0.5, 0.1153], ["N", 0.5, 0.8333, 0.1153], ["N", 0.5, 0.3333, 0.1153], ["N", 0.6667, 0.6667, 0.1153], ["N", 0.8333, 1.0, 0.1153], ["N", 0.6667, 0.1667, 0.1153], ["N", 0.8333, 0.5, 0.1153], ["N", 0.0, 0.8333, 0.1153], ["N", 1.0, 0.3333, 0.1153], ["Ga", 0.1667, 0.6667, 0.1539], ["Ga", 0.3333, 1.0, 0.1539], ["Ga", 0.1667, 0.1667, 0.1539], ["Ga", 0.3333, 0.5, 0.1539], ["Ga", 0.5, 0.8333, 0.1539], ["Ga", 0.5, 0.3333, 0.1539], ["Ga", 0.6667, 0.6667, 0.1539], ["Ga", 0.8333, 1.0, 0.1539], ["Ga", 0.6667, 0.1667, 0.1539], ["Ga", 0.8333, 0.5, 0.1539], ["Ga", 0.0, 0.8333, 0.1539], ["Ga", 1.0, 0.3333, 0.1539], ["N", 0.0, 0.5, 0.1666], ["N", 0.1667, 0.8333, 0.1666], ["N", 0.0, 0.0, 0.1666], ["N", 0.1667, 0.3333, 0.1666], ["N", 0.3333, 0.6667, 0.1666], ["N", 0.3333, 0.1667, 0.1666], ["N", 0.5, 0.5, 0.1666], ["N", 0.6667, 0.8333, 0.1666], ["N", 0.5, 0.0, 0.1666], ["N", 0.6667, 0.3333, 0.1666], ["N", 0.8333, 0.6667, 0.1666], ["N", 0.8333, 0.1667, 0.1666], ["Ga", 0.0, 0.5, 0.2052], ["Ga", 0.1667, 0.8333, 0.2052], ["Ga", 0.0, 0.0, 0.2052], ["Ga", 0.1667, 0.3333, 0.2052], ["Ga", 0.3333, 0.6667, 0.2052], ["Ga", 0.3333, 0.1667, 0.2052], ["Ga", 0.5, 0.5, 0.2052], ["Ga", 0.6667, 0.8333, 0.2052], ["Ga", 0.5, 0.0, 0.2052], ["Ga", 0.6667, 0.3333, 0.2052], ["Ga", 0.8333, 0.6667, 0.2052], ["Ga", 0.8333, 0.1667, 0.2052], ["N", 0.1667, 0.6667, 0.2179], ["N", 0.3333, 1.0, 0.2179], ["N", 0.1667, 0.1667, 0.2179], ["N", 0.3333, 0.5, 0.2179], ["N", 0.5, 0.8333, 0.2179], ["N", 0.5, 0.3333, 0.2179], ["N", 0.6667, 0.6667, 0.2179], ["N", 0.8333, 1.0, 0.2179], ["N", 0.6667, 0.1667, 0.2179], ["N", 0.8333, 0.5, 0.2179], ["N", 0.0, 0.8333, 0.2179], ["N", 1.0, 0.3333, 0.2179], ["H", 0.3333, 1.0, 0.238], ["H", 0.1667, 0.1667, 0.238], ["H", 0.3333, 0.5, 0.238], ["H", 0.5, 0.8333, 0.238], ["H", 0.6667, 0.6667, 0.238], ["H", 0.6667, 0.1667, 0.238], ["H", 0.8333, 0.5, 0.238], ["H", 0.0, 0.8333, 0.238], ["H", 1.0, 0.3333, 0.238], ["La", 0.3356, 0.8782, 0.761], ["O", 0.5912, 0.0013, 0.5888], ["O", 0.8209, 0.5845, 0.7122], ["O", 0.9155, 0.2667, 0.7829], ["O", 0.753, 0.6194, 0.9045], ["O", 0.3347, 0.4545, 0.723], ["Ba", 0.0933, 0.0455, 0.6128], ["Ba", 0.1029, 0.3225, 0.6914], ["O", 0.3299, 0.1679, 0.5918], ["Ba", 0.8453, 0.2239, 0.6046], ["O", 0.233, 0.0297, 0.7756], ["Ba", 0.048, 0.1232, 0.8039], ["La", 0.8593, 0.3022, 0.8239], ["Ba", 0.7823, 0.8168, 0.8665], ["Ba", 0.8246, 0.4044, 0.6694], ["Ba", 0.9957, 0.8746, 0.7509], ["O", 0.0709, 0.4977, 0.8401], ["O", 0.9341, 0.3588, 0.9072], ["La", 0.3096, 0.9228, 0.942], ["Ba", 0.3655, 0.5607, 0.9327], ["O", 0.4108, 0.5429, 0.6521], ["Ba", 0.8344, 0.6124, 0.6028], ["O", 0.235, 0.0273, 0.6478], ["Ba", 0.5497, 0.4746, 0.6939], ["O", 0.2664, 0.3185, 0.9128], ["O", 0.4325, 0.875, 0.6538], ["Ba", 0.1672, 0.7735, 0.6379], ["O", 0.8358, 0.8877, 0.5811], ["Ba", 0.0659, 0.2586, 0.8762], ["O", 0.563, 0.2864, 0.6603], ["Ba", 0.3946, 0.1847, 0.8159], ["O", 0.9381, 0.3754, 0.7198], ["O", 0.6306, 0.2137, 0.8316], ["Ba", 0.5252, 0.3506, 0.9282], ["O", 0.3013, 0.1326, 0.9604], ["Ba", 0.7091, 0.14, 0.9301], ["O", 0.3532, 0.7118, 0.7884], ["Ba", 0.1212, 0.7439, 0.8161], ["Ba", 0.6425, 0.933, 0.8045], ["O", 0.1559, 0.5825, 0.6745], ["Ba", 0.5432, 0.7166, 0.748], ["O", 0.3304, 0.6798, 0.593], ["La", 0.0989, 0.1662, 0.9423], ["Ba", 0.9457, 0.5727, 0.8806], ["O", 0.3192, 0.9498, 0.8386], ["O", 0.9745, 0.7764, 0.8506], ["Ba", 0.1812, 0.991, 0.876], ["Ba", 0.5267, 0.9959, 0.8624], ["O", 0.1977, 0.1825, 0.8444], ["La", 0.2983, 0.2534, 0.7481], ["O", 0.6679, 0.3321, 0.5932], ["O", 0.8871, 0.185, 0.964], ["Ba", 0.475, 0.0901, 0.6219], ["O", 0.8895, 0.6528, 0.6488], ["O", 0.0982, 0.7757, 0.9161], ["Ba", 0.459, 0.3762, 0.6236], ["O", 0.1099, 0.2763, 0.5914], ["Ba", 0.9961, 0.4694, 0.9497], ["O", 0.5686, 0.9832, 0.7597], ["O", 0.1798, 0.3836, 0.9642], ["O", 0.0746, 0.6781, 0.7611], ["O", 0.5231, 0.5259, 0.9617], ["O", 0.2859, 0.3589, 0.7874], ["O", 0.5221, 0.9966, 0.9633], ["O", 0.7068, 0.3434, 0.9612], ["O", 0.9696, 0.9965, 0.907], ["O", 0.3269, 0.7538, 0.7237], ["La", 0.0756, 0.6473, 0.7131], ["O", 0.5461, 0.7711, 0.8469], ["Ba", 0.1521, 0.4743, 0.762], ["O", 0.5595, 0.5684, 0.59], ["Ba", 0.5541, 0.7791, 0.616], ["Ba", 0.7558, 0.3988, 0.7464], ["O", 0.939, 0.2685, 0.6486], ["O", 0.7937, 0.8923, 0.7731], ["O", 0.2899, 0.6988, 0.9635], ["Ba", 0.3362, 0.5565, 0.8267], ["Ba", 0.3718, 0.0555, 0.6894], ["O", 0.987, 0.4916, 0.5927], ["La", 0.9075, 0.7817, 0.9329], ["O", 0.8591, 0.1098, 0.84], ["Ba", 0.8219, 0.103, 0.7417], ["O", 0.1085, 0.8354, 0.5912], ["O", 0.0702, 0.1388, 0.7325], ["O", 0.4415, 0.0437, 0.9084], ["O", 0.1158, 0.8674, 0.7062], ["Ba", 0.1778, 0.4763, 0.6242], ["O", 0.9838, 0.6987, 0.9734], ["Ba", 0.8811, 0.8068, 0.6838], ["La", 0.4099, 0.7052, 0.6832], ["O", 0.6322, 0.7537, 0.7015], ["O", 0.5015, 0.279, 0.7285], ["O", 0.964, 0.9531, 0.9662]]}, "definitions": "The barrier for holes is the channel's valence edge less the insulator's, and that for electrons is the insulator's conduction edge less the channel's. By our own rule, the glass's valence edge passes over one filled level for every 20 anions, which in oxides usually puts it 0.2 to 0.7 eV under the highest, and with nitrogen can put it further. Its conduction edge passes over up to as many empty levels that are spread over fewer than ten atoms.", "run_times": ["r²SCAN and HSE06 on the channel's crystal (4 atoms): 11 s on 16 vCPUs (Intel Xeon).", "melt, quench and vibrations of the glass with PET-MAD, 6 runs (84 atoms): 1,101 to 1,841 s each on 4 vCPUs (AMD EPYC).", "r²SCAN relaxation of the glass in the DFT code, 6 runs (84 atoms): 346 to 811 s each on 16 vCPUs (AMD EPYC, Intel Xeon).", "levels of the glass in the DFT code, once with HSE06 and twice with dielectric-dependent PBE0, 6 runs (84 atoms): 245 to 793 s each on 16 vCPUs (AMD EPYC, Intel Xeon).", "melt and quench of the insulator on the channel with PET-MAD, 10 runs (261 atoms): 665 to 2,372 s each on 16 vCPUs (AMD EPYC, Intel Xeon).", "r²SCAN relaxation of the stack in the DFT code, 10 runs (351 atoms): 612 to 1,919 s each on 16 vCPUs (Intel Xeon)."]}